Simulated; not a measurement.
{"formula": "SrPt4Zn8", "space_group": "I4/mmm", "property": "plasma frequency and Fermi velocity", "method": {"name": "r²SCAN", "program": "The DFT code and BoltzTraP2 26.3.1", "known_error": "In our tests on 28 metals, its plasma frequencies missed the measured ones by 13% in the median and were mostly too high, most of all in the magnets Fe and FeSn, at 1.7 and 2.6 times the measured."}, "notes": ["BoltzTraP2 interpolated the bands from 1765 irreducible k-points. The sums over the Fermi surface are at 300 K, without spin–orbit coupling. The plasma frequency is Drude's, unscreened. All electrons are taken to have one mean free path λ, which isn't calculated. Correlations that make electrons heavier are left out."], "structure": {"cell": {"a": 8.779, "c": 5.483}, "sites": [["Sr", "2a", 0, 0, 0], ["Pt", "8f", 0.25, 0.25, 0.25], ["Zn", "8i", 0.3487, 0, 0], ["Zn", "8j", 0.2712, 0.5, 0]], "relaxed_in": "r²SCAN", "starting_structure": "a calculated one from the Alexandria database"}, "values": {"plasma_frequency_eV": 5.42, "rms_fermi_velocity_1e5_m_per_s": 7.21, "resistivity_times_mean_free_path_1e-16_ohm_m2": 12.8, "lowest_plasma_frequency_eV": 4.3, "highest_plasma_frequency_eV": 5.9, "resistivity_times_mean_free_path_along_best_axis_1e-16_ohm_m2": 11.0, "resistivity_times_mean_free_path_along_worst_axis_1e-16_ohm_m2": 19.1}, "ground_state": {"method": "r²SCAN", "program": "dft", "energy_above_hull_meV_per_atom": 45, "magnetic_order": "none"}, "notes_on_the_results": {"notes": ["The plasma frequency is 5.90 eV in the ab plane and 4.30 along c, with a root mean square of 5.42. On their own k-mesh, these sums have 0.35 states per eV and atom at the Fermi level.", "The resistivity times λ is 11.0 × 10⁻¹⁶ Ω m² in the ab plane and 19.1 along c, with a harmonic mean of 12.8."]}, "run_times": {"this_property": ["r²SCAN single point with band energies (13 atoms, 256 k-points, bands at 46 k-points): 35 s on 4 vCPUs (AMD EPYC).", "r²SCAN single point with band energies, 9 runs (13 atoms, 256 k-points): from 16 s (bands at 120 k-points) to 34 s (bands at 714 k-points) on 16 vCPUs (AMD EPYC), summing to 3.9 min.", "BoltzTraP2, band interpolation and Boltzmann transport, 5 runs (13 atoms, 6 bands): from 9 s (46 irreducible k-points) to 23 s (1,765 irreducible k-points) on 4 vCPUs (AMD EPYC), summing to 61 s.", "Together these used 69 vCPU-minutes."]}}